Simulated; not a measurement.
{"formula": "MnRh2IrO8", "space_group": "Cmmm", "property": "Mössbauer parameters", "of": {"nucleus": "193Ir"}, "method": {"name": "r²SCAN", "program": "dft", "known_error": "These runs use the DFT code's usual PAW data, as the ground state did."}, "notes": ["The hyperfine field rests on the calculated magnetic order, leaves out its orbital and dipolar parts, which can be as large, and isn't given as a value. It has hardly been tested at this nucleus, and may be several times off.", "Spin–orbit coupling is left out, which can move the gradients at and beside Ir. In our tests it moved some heavy elements' by next to nothing, and Bi's in Bi₂Se₃ by over half.", "The gradients are those of the magnetic state, whose order, uneven filling of the orbitals or slight distortion can give a site a gradient or an asymmetry that the structure's symmetry forbids.", "The gradient at Ir depends on how its open d shell is filled, which spin–orbit coupling, left out here, can change. In our tests on four salts of Fe with nearly degenerate d orbitals, the splittings were mostly 1.6 to 3 times too large.", "The remaining notes are on the crystal's structure and ground state.", "r²SCAN+U can choose the wrong magnetic order, or give one to a crystal that really has none."], "caution": "The crystal's structure or ground state is in some doubt; see the notes after the results.", "structure": {"cell": {"a": 6.317, "b": 6.342, "c": 6.104}, "sites": [["Mn", "2a", 0, 0, 0], ["Rh", "4l", 0, 0.5, 0.247], ["Ir", "2d", 0, 0, 0.5], ["O", "4g", 0.3004, 0, 0], ["O", "4h", 0.3023, 0, 0.5], ["O", "8n", 0, 0.1896, 0.2432]], "relaxed_in": "r²SCAN+U (U = 1.7 eV on Mn)", "starting_structure": "a calculated one from the Alexandria database"}, "values": {"sites": {"Ir": {"isomer_shift_mm_per_s": -0.32, "quadrupole_splitting_mm_per_s": -3.22, "Vzz_1e21_V_per_m2": -19.4, "asymmetry": 0.67, "Vzz_axis": "along c", "contact_hyperfine_field_T": null}}}, "ground_state": {"method": "r²SCAN+U", "program": "dft", "energy_above_hull_meV_per_atom": 20, "magnetic_order": "ferrimagnetic"}, "notes_on_the_results": {"notes": ["The parameters are for atoms at rest. Velocities are for the γ ray of 73 keV. They are calculated without the U, on the structure and in the magnetic order that r²SCAN+U gave. The splitting has the sign of eQVzz, for the ground level's tabulated quadrupole moment Q of +751 mb (Stone, IAEA, INDC(NDS)-0833, 2021).", "At Ir the calculation gives a contact hyperfine field of +45.1 T, counted as positive along the crystal's net spin moment.", "By Löwdin's projections in the DFT code, Ir's d orbitals hold 6.88 electrons, and dxy + dx²−y² − (dxz + dyz)/2 − dz² is −0.10, with z along the axis of Vzz. These counts move charge from anions to cations, so they compare only between sites with like neighbours, and to about 0.03 electron. A positive imbalance makes Vzz more positive, but uneven p orbitals, which aren't counted, often outweigh it.", "The isomer shift is against Ir metal, from the density at the nucleus by a straight line that is fitted to the measured shifts of 7 sites. So few sites make the known error itself unsure, and five of them are complex ions, which we calculated in salts of our own choice.", "The remaining notes are on the crystal's structure and ground state.", "The electrons with a U may settle in several states, and this is the lowest that a search found in this cell.", "The crystal comes out as a metal with its U, which suits insulators: a U favours moments, and an order of charges or orbitals that would open a gap can be missed."]}, "run_times": {"this_property": ["r²SCAN single point with electric field gradients (12 atoms, 1,536 k-points, spin-polarised): 74 s on 16 vCPUs (Intel Xeon).", "r²SCAN single point with electric field gradients on a coarser k-mesh as a check (12 atoms, 720 k-points, spin-polarised): 84 s on 4 vCPUs (Intel Xeon).", "r²SCAN single point (12 atoms, 72 k-points, spin-polarised): 20 s on 4 vCPUs (AMD EPYC).", "r²SCAN single point, 2 runs (12 atoms, 720 k-points, spin-polarised): 36 to 38 s each on 16 vCPUs (AMD EPYC).", "Together these used 46 vCPU-minutes."]}}